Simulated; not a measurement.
{"formula": "C10H30N4NiO6", "space_group": "P-1", "property": "band gap", "method": {"name": "HSE06, without phonons or spin–orbit coupling", "program": "dft", "known_error": "In our tests on 44 magnetic insulators of 3d metals, HSE06 missed the measured gap, mostly an edge of absorption, by 0.7 eV on average, and was usually too wide."}, "notes": ["The least direct gap is taken within one spin.", "Excitations within a partly filled d shell can absorb light far below this gap.", "Coordinates of k are in the reciprocal axes of the conventional cell.", "The remaining notes are on the crystal's structure and ground state.", "r²SCAN+rVV10 can choose the wrong magnetic order, or give one to a crystal that really has none."], "caution": "The crystal's structure or ground state is in some doubt; see the notes after the results.", "structure": {"cell": {"a": 6.469, "b": 7.522, "c": 8.707, "alpha": 73.86, "beta": 82.07, "gamma": 77.2}, "sites": [["N", "2i", 0.1551, 0.2118, 0.8521], ["N", "2i", 0.2224, 0.9319, 0.1728], ["H", "2i", -0.0022, 0.3309, 0.1577], ["H", "2i", 0.0152, 0.2908, 0.4732], ["H", "2i", 0.0384, 0.0317, 0.3572], ["H", "2i", 0.0639, 0.3382, 0.8647], ["H", "2i", 0.1195, 0.6111, 0.3709], ["H", "2i", 0.2332, 0.3535, 0.1372], ["H", "2i", 0.2729, 0.8706, 0.4197], ["H", "2i", 0.2773, 0.3354, 0.6167], ["H", "2i", 0.2879, 0.0897, 0.6628], ["H", "2i", 0.2963, 0.201, 0.8962], ["H", "2i", 0.3159, 0.0312, 0.1457], ["H", "2i", 0.3195, 0.8136, 0.1509], ["H", "2i", 0.2994, 0.6218, 0.6733], ["H", "2i", 0.4363, 0.3336, 0.3438], ["H", "2i", 0.4914, 0.4724, 0.804], ["Ni", "1a", 0, 0, 0], ["C", "2i", 0.0196, 0.7396, 0.3964], ["C", "2i", 0.1417, 0.9003, 0.3429], ["C", "2i", 0.1896, 0.2228, 0.6792], ["C", "2i", 0.3681, 0.7352, 0.8598], ["C", "2i", 0.4327, 0.6179, 0.7388], ["O", "2i", 0.0928, 0.4004, 0.1853], ["O", "2i", 0.1715, 0.7977, 0.8845], ["O", "2i", 0.4883, 0.2367, 0.0708]], "relaxed_in": "r²SCAN+rVV10", "starting_structure": "a measured one from the Crystallography Open Database"}, "values": {"band_gap_eV": 5.1, "gap_type": "between opposite spins", "valence_top_at": "zone-boundary point k = (0, 0.5, 0.5)", "conduction_bottom_at": "Γ", "least_direct_gap_eV": 5.14, "least_direct_gap_at": "zone-boundary point k = (0, 0.5, 0.5)"}, "ground_state": {"method": "r²SCAN+rVV10", "program": "dft", "energy_above_hull_meV_per_atom": 59, "band_gap_eV": 2.85, "magnetic_order": "ferromagnetic", "kind_of_order_is_decided_in_this_method": false}, "notes_on_the_results": {"notes": ["The valence top is in the majority spin, and the conduction bottom in the other.", "The remaining notes are on the crystal's structure and ground state.", "Its volume ends 7% smaller than in the measured structure from which it began. The calculation leaves out thermal and zero-point expansion.", "The magnetic order is undecided, since the lowest states are too close to rank with confidence."]}, "run_times": {"this_property": ["HSE06 single point with band energies (51 atoms, 24 k-points, bands at 5 k-points, spin-polarised): 55 s on 16 vCPUs (AMD EPYC)."]}}